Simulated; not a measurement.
{"formula": "MgFe2O5", "space_group": "Cmcm", "property": "effective masses", "method": {"name": "r²SCAN+U without spin–orbit coupling or phonons, as the bare bands' conductivity masses, averaged over each edge's carriers at 300 K", "program": "The DFT code and BoltzTraP2 26.3.1", "known_error": "We have no test on magnets, whose masses depend strongly on the functional and the U."}, "notes": ["A carrier's mass is the harmonic mean over directions.", "The distance to the next band is the least at one k-point, among the states within 0.1 eV of the edge.", "The masses are averaged over magnetic domains.", "The moments are held in their order, which a real crystal may have lost at 300 K. Another order, even of nearly the same energy, can halve or double a heavy mass.", "These masses can depend strongly on the U, and with the same U two codes differed by a quarter in one of our tests. Real carriers in such a crystal may hop as small polarons, which are left out.", "The remaining notes are on the crystal's structure and ground state.", "In our tests on oxides, the gap in r²SCAN with a U missed measured ones by 0.5 eV on average, and was about as often too wide as too narrow.", "r²SCAN+U can choose the wrong magnetic order, or give one to a crystal that really has none."], "caution": "Some of these results are doubtful; see the notes after them.", "structure": {"cell": {"a": 3.943, "b": 9.425, "c": 9.483}, "sites": [["Mg", "4c", 0, 0.2088, 0.25], ["Fe", "8f", 0, 0.1389, 0.5582], ["O", "4c", 0, 0.7818, 0.25], ["O", "8f", 0, 0.0446, 0.1146], ["O", "8f", 0, 0.3095, 0.0537]], "relaxed_in": "r²SCAN+U (U = 2.5 eV on Fe)", "starting_structure": "a calculated one from the Alexandria database"}, "values": {"electron_mass_mₑ": 2.0, "electron_masses_by_direction_mₑ": {"along c": 1.0, "along b": 2.3, "along a": 9.4}, "electron_density_of_states_mass_mₑ": 3.1, "effective_density_of_conduction_states_at_300_K_per_cm3": 1.3e+20, "distance_to_the_next_conduction_band_of_its_spin_eV": 0.0, "hole_mass_mₑ": 1.6, "hole_masses_by_direction_mₑ": {"along a": 0.89, "along c": 1.9, "along b": 5.0}, "hole_density_of_states_mass_mₑ": 4.2, "effective_density_of_valence_states_at_300_K_per_cm3": 2.2e+20, "distance_to_the_next_valence_band_of_its_spin_eV": 0.0}, "ground_state": {"method": "r²SCAN+U", "program": "dft", "energy_above_hull_meV_per_atom": 156, "magnetic_order": "antiferromagnetic"}, "notes_on_the_results": {"notes": ["Two bands of one spin meet at the valence top, to within 5 meV.", "The gap of these bands, 0.24 eV, is well under HSE06's, 1.24, but HSE06 can overstate the gaps of such compounds, so either may be the nearer.", "The real crystal may be a metal, without these band edges.", "The magnetic cell is twice as large as the crystal's primitive cell. That folds the bands, so the next band can be the same one, brought from another wavevector.", "The remaining notes are on the crystal's structure and ground state.", "In its magnetic order, a distortion shifts atoms by up to 0.01 Å, which is averaged out in the structure that is given."]}, "run_times": {"this_property": ["r²SCAN+U single point with band energies, 7 runs (32 atoms, 240 k-points, spin-polarised): from 37 s (bands at 1 k-point) to 3.4 min (bands at 320 k-points) on 16 vCPUs (AMD EPYC), summing to 14 min.", "BoltzTraP2, band interpolation and Boltzmann transport (32 atoms, 12 bands, 735 irreducible k-points): 25 s on 4 vCPUs (AMD EPYC).", "Together these used 3.7 vCPU-hours."]}}